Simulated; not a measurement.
{"formula": "ErPdSb", "space_group": "F-43m", "property": "the elastic constants, and the bulk, shear and Young's moduli", "method": {"name": "small strains, starting from the crystal as relaxed in BLYP", "program": "our DFT code", "run_in": "BLYP", "as_run": ["Our DFT code strained the relaxed crystal, in BLYP."], "in_general": "The cell is strained slightly along each independent direction, its atoms are relaxed, and the elastic constants are read from the stresses, in the ground state's own method and magnetic order. The moduli are Hill's means for a dense polycrystal at 0 K. They say how a perfect crystal gives at first, and nothing of when it yields or breaks. Our DFT code, VASP or ABINIT gives the forces and stresses, and our own scripts fit the constants to them. Outside our DFT code they also relax the atoms, and they correct VASP's stress for its cutoff.", "caveats": ["Our PAW files hold the 4f electrons of Er in the core, as those of a trivalent ion, so its 4f moments and levels are left out unless a method treats that shell by name."]}, "notes": ["Our DFT code strained the relaxed crystal, in BLYP."], "structure": {"cell": {"a": 6.679}, "sites": [["Er", "4a", 0, 0, 0], ["Pd", "4c", 0.25, 0.25, 0.25], ["Sb", "4b", 0.5, 0.5, 0.5]], "relaxed_in": "BLYP", "starting_structure": "a calculated one from the Materials Project"}, "values": {"bulk_modulus_in_GPa": 79, "shear_modulus_in_GPa": 37, "Young's_modulus_in_GPa": 95}, "notes_on_the_results": {"notes": ["Elastic constants in GPa (atoms relaxed under strains of about 1%): C₁₁ = 119, C₁₂ = 58.5, C₄₄ = 41.7.", "A polycrystal, by Hill's mean: bulk modulus 78.6 GPa, shear modulus 36.6 GPa, Young's modulus 95.1 GPa, Poisson's ratio 0.30."]}, "run_times": {"this_calculation": ["Our DFT code, BLYP relaxation in a fixed cell for the elastic constants, 2 runs (3 atoms, 16×16×16 k-mesh, 3 steps): 17 to 33 s each on 16 vCPUs."]}}